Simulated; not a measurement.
{"formula": "BaZr3N4", "space_group": "P6_3/mmc", "property": "electric field gradients and quadrupole couplings", "method": {"name": "r²SCAN", "program": "dft", "known_error": "In our tests on 74 crystals, 83 quadrupole couplings of various elements lay typically 10% from the measured ones, and within 25% four times in five, though small ones can be far off."}, "notes": ["The gradients are for atoms at rest. Vzz is the tensor's principal value of largest size. A coupling is the size of eQVzz/h, for the isotope's tabulated quadrupole moment Q (Stone, IAEA, INDC(NDS)-0833, 2021). A site's number counts its element's sites in the structure's order."], "caution": "Some of these results are doubtful; see the notes after them.", "values": {"sites": {"Ba": {"Vzz_1e21_V_per_m2": -36.2, "asymmetry": 0.0, "isotope": "137Ba", "quadrupole_coupling_size_MHz": 206, "highest_NQR_line_MHz": 103}, "Zr1": {"Vzz_1e21_V_per_m2": 0.36, "asymmetry": 0.0, "isotope": "91Zr", "quadrupole_coupling_size_MHz": 1.55, "highest_NQR_line_MHz": 0.465}, "Zr2": {"Vzz_1e21_V_per_m2": 3.01, "asymmetry": 0.0, "isotope": "91Zr", "quadrupole_coupling_size_MHz": 12.8, "highest_NQR_line_MHz": 3.84}, "N1": {"Vzz_1e21_V_per_m2": 1.01, "asymmetry": 0.0, "Vzz_axis": "along c", "isotope": "14N", "quadrupole_coupling_size_MHz": 0.502, "highest_NQR_line_MHz": 0.376}, "N2": {"Vzz_1e21_V_per_m2": -0.64, "asymmetry": 0.0, "Vzz_axis": "along c", "isotope": "14N", "quadrupole_coupling_size_MHz": 0.318, "highest_NQR_line_MHz": 0.239}}}, "structure": {"cell": {"a": 3.311, "c": 23.297}, "sites": [["Ba", "2c", "1/3", "2/3", 0.25], ["Zr", "2a", 0, 0, 0], ["Zr", "4f", "1/3", "2/3", 0.6147], ["N", "4e", 0, 0, 0.1624], ["N", "4f", "1/3", "2/3", 0.0563]], "relaxed_in": "r²SCAN", "starting_structure": "a guess, made by putting other elements into a known structure and scaling its cell"}, "ground_state": {"method": "r²SCAN", "program": "dft", "energy_above_hull_meV_per_atom": 62, "magnetic_order": "none"}, "notes_on_the_results": {"notes": ["By Löwdin's projections, N1's p orbital along the axis of Vzz holds 1.37 electrons, and the two across it 1.42 each on average; N2's p orbital along the axis of Vzz holds 1.44 electrons, and the two across it 1.42 each on average. These counts move charge from anions to cations, so they compare only between sites with like neighbours, and to about 0.03 electron. In our tests an imbalance of under 0.2 electron followed the gradient poorly.", "At Ba, Zr1 and Zr2, a coarser mesh of k-points may change the gradient by up to a quarter, or by 0.04 × 10²¹ V/m² where it is small."]}, "run_times": {"this_property": ["r²SCAN single point with electric field gradients, 2 runs (16 atoms): 9 s (1,083 k-points) and 9 s (675 k-points) on 16 vCPUs (AMD EPYC).", "r²SCAN single point (16 atoms, 675 k-points): 9 s on 16 vCPUs (AMD EPYC).", "Together these used 7.2 vCPU-minutes."]}}